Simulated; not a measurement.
{"formula": "Ba4As2O", "space_group": "I4/mmm", "property": "infrared spectrum", "method": {"name": "r²SCAN+rVV10, from the harmonic vibrations at Γ and the Born charges, with the response to a field in r²SCAN", "program": "dft", "known_error": "In our tests of r²SCAN on 200 measured infrared and Raman lines of 41 crystals, half of the frequencies were within 1.6% and nine in ten within 7%, soft ones worst, but no intensity was compared with a measurement."}, "notes": ["By symmetry, the optical modes are 2A1g + 2Eg, seen in Raman spectra alone; 3A2u + 4Eu, seen in infrared spectra alone; and B2u, seen in neither.", "The lines are at their harmonic, transverse frequencies, and a negative one is imaginary. Stability away from Γ wasn't calculated. Intensities are areas, averaged over directions and for a mole of the formula as it's written. A relative one has the largest as 100, and is null where symmetry forbids the line. Brackets give the direction of the field that is absorbed. Only the main shares of the kinetic energy are given. A line with no motion named may still stretch bonds."], "caution": "Some of these results are doubtful; see the notes after them.", "values": {"infrared_active_lines": 7, "strongest_line_cm-1": null, "as_calculated_for_the_unstable_structure": {"strongest_line_cm-1": 258, "its_intensity_km_per_mol": 1376, "total_intensity_km_per_mol": 3503, "highest_polar_longitudinal_frequency_cm-1": 301, "lines": [{"frequency_cm-1": -94, "symmetry": "A2u (∥ c)", "relative_intensity": 45, "raman_active": false, "kinetic_energy": "O 80%, Ba 18%", "motion": "stretches Ba–O"}, {"frequency_cm-1": 30, "symmetry": "Eu (⊥ c)", "relative_intensity": 13, "raman_active": false, "kinetic_energy": "Ba 85%, As 15%"}, {"frequency_cm-1": 38, "symmetry": "B2u", "relative_intensity": null, "raman_active": false, "kinetic_energy": "Ba 100%"}, {"frequency_cm-1": 61, "symmetry": "Eg", "relative_intensity": null, "raman_active": true, "kinetic_energy": "Ba 100%"}, {"frequency_cm-1": 76, "symmetry": "Eu (⊥ c)", "relative_intensity": 67, "raman_active": false, "kinetic_energy": "As 62%, Ba 38%"}, {"frequency_cm-1": 81, "symmetry": "Eg", "relative_intensity": null, "raman_active": true, "kinetic_energy": "As 100%"}, {"frequency_cm-1": 97, "symmetry": "A1g", "relative_intensity": null, "raman_active": true, "kinetic_energy": "Ba 99%"}, {"frequency_cm-1": 102, "symmetry": "Eu (⊥ c)", "relative_intensity": 6, "raman_active": false, "kinetic_energy": "Ba 88%"}, {"frequency_cm-1": 112, "symmetry": "A2u (∥ c)", "relative_intensity": 20, "raman_active": false, "kinetic_energy": "Ba 60%, As 40%"}, {"frequency_cm-1": 146, "symmetry": "A2u (∥ c)", "relative_intensity": 3, "raman_active": false, "kinetic_energy": "Ba 46%, As 37%, O 18%"}, {"frequency_cm-1": 147, "symmetry": "A1g", "relative_intensity": null, "raman_active": true, "kinetic_energy": "As 99%"}, {"frequency_cm-1": 258, "symmetry": "Eu (⊥ c)", "relative_intensity": 100, "raman_active": false, "kinetic_energy": "O 87%", "motion": "stretches Ba–O"}]}}, "structure": {"cell": {"a": 5.134, "c": 17.242}, "sites": [["Ba", "4c", 0, 0.5, 0], ["Ba", "4e", 0, 0, 0.175], ["As", "4e", 0, 0, 0.364], ["O", "2a", 0, 0, 0]], "relaxed_in": "r²SCAN+rVV10", "starting_structure": "a calculated one from the Materials Project"}, "ground_state": {"method": "r²SCAN+rVV10", "program": "dft", "energy_above_hull_meV_per_atom": 0, "magnetic_order": "none"}, "notes_on_the_results": {"notes": ["No line or strength counts as a value, since the structure is unstable.", "The Born charges, as means over directions and each element's atoms, are 2.62 for Ba, −3.65 for As and −3.18 for O.", "An imaginary frequency means that in r²SCAN+rVV10 the crystal would distort along that vibration. Moving the atoms along the vibration at 94i cm⁻¹ would lower the space group to I4mm.", "The remaining notes are on the crystal's structure and ground state.", "At its size, the gap in r²SCAN+rVV10 is typically 20 to 40% too narrow, by our tests, and can be under half the real one."]}, "run_times": {"this_property": ["r²SCAN+rVV10 finite-difference Γ-point phonons with their ground state (7 atoms, 100 k-points): 2.3 min on 16 vCPUs (AMD EPYC).", "r²SCAN DFPT permittivity and Born charges with their ground state (7 atoms, 100 k-points, 240-point k-mesh for the field's response in a reduced basis): 76 s on 16 vCPUs (AMD EPYC).", "Together these used 57 vCPU-minutes."]}}